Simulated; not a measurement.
{"material": "Pm-3m LaMg(111) on I4/mcm Ta₅Si₃(101)", "family": "joints between two conductors", "design": {"substrate": "Ta5Si3", "film": "LaMg", "fit": 1}, "method": "One abrupt interface between two stoichiometric slabs in vacuum, at 0 K, with the film strained to the substrate. Indices are on the axes of each space group's standard setting. Each crystal was relaxed beforehand in r²SCAN+rVV10 in VASP. The learned potential PET-MAD ranked its faces and endings, and with D3 chose the arrangement, and but for magnetic metals and some other magnets set the film's thinning and inner displacements and each slab's far face, which DFT holds as they are. r²SCAN+rVV10 in our DFT code (PAW, 480 eV, dipole correction) relaxed up to 6 Å on each side of the interface, and the same atoms of each slab alone, for up to three pairs of endings. The values are those of the pair with the highest work of separation less the cost of its two cuts, which is the potential's less what the bare slabs gain in DFT.", "check_against_measurements": {"summary": "The works were compared with published values for 30 pairs. The 6 pairs of solid elements, whose values rest on estimated surface energies, were 0.27 J/m² off (root mean square), but the 24 of a metal on a carbide, nitride or boride, mostly measured as liquid drops and then raised by 28% (the median by which the solid metals' calculated surface energies exceed their liquids' measured surface tensions), were 1.3 J/m² too high on average, and their differences hardly beat predicting none (1.15 against 1.26 J/m²). The work functions of 41 faces, nearly all of elements, were 0.31 eV off, and 0.11 eV too low on average. Works between other compounds, and the distance, are unchecked. About a fifth of the library was added after this comparison: most of its magnets, ordered alloys and semimetals, every crystal of over 24 atoms, and those with Pr, Nd or a noble gas.", "properties": {"work of separation": {"bar": "missed, with an error in a change of 1.18 J/m², against a bar of 0.45 and 1.44 for predicting no change", "least_change_taken_as_resolved": "1.45 J/m²"}, "contact potential": {"bar": "missed, with an error in a change of 0.41 eV, against a bar of 0.30 and 0.82 for predicting no change", "least_change_taken_as_resolved": "0.45 eV"}}}, "warnings": ["Nothing tests how far the two crystals would react in time, or whether this interface could be grown. Other faces, endings or oxygen contents can give very different values."], "caution": "Some of these results are doubtful; see the notes after them.", "substrate": {"formula": "Ta5Si3", "space_group": "I4/mcm", "lattice_lengths_A": [9.935, 9.935, 5.081], "face": "(101)", "cells_in_the_ending": 1, "outer_planes_before_relaxing": "TaSi, Ta₂Si at 0.4 Å, Si at 0.8 Å, Ta at 1.2 Å", "on_the_relaxed_bare_face": "each element's outermost atom lies at a depth of 0.0 Å for Si and 0.1 Å for Ta", "bare_work_function_eV": 4.21}, "film": {"formula": "LaMg", "space_group": "Pm-3m", "lattice_lengths_A": [3.963, 3.963, 3.963], "face": "(111)", "cells_in_the_ending": 1, "outer_planes_before_relaxing": "La, Mg at 1.1 Å, La at 2.3 Å", "on_the_relaxed_bare_face": "each element's outermost atom lies at a depth of 0.0 Å for La and 1.0 Å for Mg", "note": "The lattice lengths are the unstrained crystal's, and the bare levels the strained film's.", "bare_work_function_eV": 2.54}, "fit": "4 cells of LaMg(111) on 2 of Ta₅Si₃(101), with [1-21] along [010], in 110.9 Å² and 144 atoms; the film is strained by +2.3% and −0.5% in the plane and −0.2% along its normal", "values": {"work_of_separation_J_per_m2": 2.98, "shortest_distance_across_A": 2.62, "contact_potential_eV": -1.67}, "standard_errors": {"work_of_separation_J_per_m2": 0.11, "contact_potential_eV": 0.01, "shortest_distance_across_A": 0.13}, "definitions": {"work_of_separation_J_per_m2": "The energy to part the interface into two relaxed slabs, with the film still strained.", "shortest_distance_across_A": "The shortest distance between an atom of the substrate and one of the film.", "contact_potential_eV": "The film's work function less the substrate's, on the bare faces that join.", "standard_errors": "Rough allowances for tied endings, a field in a slab, charge in r²SCAN's bands or a semimetal's gap on the k-mesh. They aren't statistical, and leave out the method's own error."}, "search": ["the learned potential PET-MAD, with D3's dispersion, relaxed 96 placings of 6 pairs of endings, and has a work of separation of 3.11 J/m² for this one", "Ta₅Si₃ ends, before relaxing and in one cell of its face, in TaSi, Ta₂Si at 0.4 Å, Si at 0.8 Å, Ta at 1.2 Å", "LaMg ends, before relaxing and in one cell of its face, in La, Mg at 1.1 Å, La at 2.3 Å"], "other_endings": ["in the same DFT with Ta₅Si₃ ending in Ta, TaSi at 0.5 Å, Ta₂Si at 0.8 Å, Si at 1.2 Å, which ranks 0.03 J/m² behind: contact potential −1.69 eV and work of separation 2.76 J/m², with a bare work function of 4.23 eV for Ta₅Si₃ and Mg–Ta nearest across (its joined cell's furthest atom, of La, moved 2.46 Å; less sure, for a rearranged joined cell)", "in the same DFT with LaMg ending in Mg, La at 1.1 Å, Mg at 2.3 Å, which ranks 0.22 J/m² behind: contact potential −0.84 eV and work of separation 2.77 J/m², with a bare work function of 3.37 eV for LaMg and Mg–Si nearest across (its joined cell's furthest atom, of Mg, moved 0.92 Å; less sure, for a slab that may have changed form)", "another pair of endings ties with the first, in this ranking or in the potential's alone, so its values could have come first"], "bonding": "shortest distance across 2.62 Å (Mg–Si, the film's atom first); contacts within 1.17 times their covalent radii and 0.7 Å of both atoms' shortest: Mg–Si 4.5 per nm² at 2.62–2.94 Å, La–Si 9.9 per nm² at 2.91–3.45 Å, Mg–Ta 8.1 per nm² at 2.92–3.52 Å, La–Ta 14.4 per nm² at 3.06–3.60 Å", "structure": {"cell_A": [[-6.606, 7.42, 0.0], [-8.334, -7.42, 0.0], [0.0, 0.0, 40.32]], "symbols": "Ta Ta Si Ta Ta Si Ta Si Ta Ta Si Ta Ta Si Ta Si Ta Ta Si Ta Ta Si Ta Si Ta Ta Si Ta Ta Si Ta Si Ta Ta Si Ta Ta Si Ta Si Ta Ta Si Ta Ta Si Ta Si Ta Ta Si Ta Ta Si Ta Si Ta Ta Si Ta Ta Si Ta Si Ta Ta Si Ta Ta Si Ta Si Ta Ta Si Ta Ta Si Ta Si Ta Ta Si Ta Ta Si Ta Si Ta Ta Si Ta Ta Si Ta Si Mg La Mg La Mg La Mg La Mg La Mg La Mg La Mg La Mg La Mg La Mg La Mg La Mg La Mg La Mg La Mg La Mg La Mg La Mg La Mg La Mg La Mg La Mg La Mg La", "substrate_atoms": 96, "positions_from_the_learned_potential_A": [[-12.71, -1.64, 7.18], [-8.68, -4.04, 7.81], [-4.3, 0.62, 7.96], [-9.78, -1.07, 8.32], [-6.88, 0.63, 8.17], [-11.1, -3.34, 8.05], [-5.16, 3.1, 8.59], [-6.49, 5.41, 8.66], [-2.2, 1.71, 9.13], [-12.42, -1.55, 9.8], [-8.18, -5.13, 10.21], [-9.56, -2.88, 10.41], [-7.73, -0.25, 10.52], [-3.57, 3.43, 10.58], [-4.97, 1.2, 10.74], [-10.34, -0.39, 10.96], [-5.97, 4.25, 11.36], [-2.06, 1.88, 12.06], [-13.47, -0.89, 12.43], [-11.39, -2.49, 12.68], [-8.61, -1.02, 12.82], [-4.45, 2.69, 12.82], [-6.83, 1.57, 12.95], [-9.05, -3.6, 13.2], [-3.92, 0.23, 13.61], [-5.84, 4.38, 14.29], [-1.58, 0.8, 14.69], [-2.93, 3.05, 14.93], [-9.5, -1.79, 15.1], [-5.31, 1.92, 15.05], [-14.16, -0.32, 15.2], [-12.09, -1.91, 15.49], [-8.56, -4.67, 15.83], [-3.78, 0.37, 16.51], [-6.87, 5.0, 16.94], [-4.78, 3.42, 17.13], [-10.38, -2.54, 17.42], [-6.18, 1.18, 17.28], [-1.08, 0.04, 17.41], [-2.44, 2.3, 17.67], [-13.13, -1.25, 18.12], [-8.42, -4.5, 18.67], [-10.82, -0.73, 19.25], [-4.6, 1.59, 19.28], [-11.1, -3.53, 19.8], [-7.01, 0.46, 19.66], [-8.41, -1.8, 19.65], [-5.37, 4.06, 19.71], [-5.24, -1.64, 7.18], [-7.81, 3.38, 7.81], [-11.77, 0.62, 7.96], [-2.31, -1.07, 8.32], [-7.75, -6.79, 8.17], [-10.23, 4.08, 8.05], [-6.02, -4.32, 8.59], [-7.35, -2.01, 8.66], [-9.67, 1.71, 9.13], [-4.95, -1.55, 9.8], [-7.31, 2.29, 10.21], [-8.7, 4.54, 10.41], [-6.87, 7.17, 10.52], [-11.04, 3.43, 10.58], [-12.44, 1.2, 10.74], [-2.87, -0.39, 10.96], [-6.83, -3.17, 11.36], [-9.53, 1.88, 12.06], [-6.0, -0.89, 12.43], [-3.92, -2.49, 12.68], [-1.14, -1.02, 12.82], [-5.31, -4.73, 12.82], [-7.69, -5.85, 12.95], [-8.18, 3.82, 13.2], [-11.39, 0.23, 13.61], [-6.7, -3.04, 14.29], [-9.05, 0.8, 14.69], [-10.4, 3.03, 14.94], [-2.02, -1.79, 15.08], [-12.78, 1.92, 15.06], [-6.7, -0.32, 15.2], [-4.62, -1.92, 15.46], [-7.7, 2.74, 15.82], [-11.26, 0.38, 16.56], [-7.74, -2.4, 16.96], [-5.64, -4.01, 17.15], [-9.5, 4.81, 17.34], [-7.04, -6.25, 17.3], [-8.55, 0.05, 17.5], [-9.95, 2.26, 17.86], [-5.63, -1.24, 18.08], [-7.53, 2.9, 18.7], [-3.25, -0.69, 19.01], [-12.19, 1.62, 19.41], [-10.22, 4.07, 19.73], [-7.96, -6.94, 19.58], [-7.57, 5.53, 19.6], [-6.24, -3.24, 19.69], [-7.39, -0.84, 33.14], [-10.61, -1.42, 32.22], [-9.65, 1.69, 31.35], [-7.45, -0.78, 30.0], [-10.65, -1.39, 28.87], [-9.68, 1.72, 27.78], [-7.48, -0.75, 26.64], [-10.74, -1.27, 25.49], [-9.89, 1.86, 24.43], [-7.47, -0.43, 23.3], [-10.12, -1.91, 22.17], [-9.49, 1.17, 21.15], [-3.23, 2.87, 33.14], [-6.44, 2.29, 32.22], [-5.49, 5.4, 31.35], [-3.29, 2.93, 30.0], [-6.48, 2.32, 28.87], [-5.51, 5.43, 27.78], [-3.31, 2.96, 26.64], [-6.61, 2.24, 25.24], [-5.56, 5.26, 24.55], [-3.56, 2.87, 22.92], [-6.57, 2.59, 21.59], [-13.19, -1.12, 21.56], [-12.78, 1.02, 33.14], [-1.06, 0.43, 32.22], [-8.43, -3.87, 31.35], [-12.84, 1.07, 30.0], [-1.09, 0.47, 28.87], [-8.46, -3.85, 27.78], [-12.86, 1.1, 26.64], [-1.01, 0.52, 25.18], [-8.67, -3.59, 24.61], [-13.24, 1.06, 23.61], [-1.99, 0.86, 20.72], [-8.09, -4.5, 21.7], [-8.61, 4.73, 33.14], [-5.22, -3.28, 32.22], [-4.27, -0.16, 31.35], [-8.67, 4.78, 30.0], [-5.26, -3.24, 28.87], [-4.29, -0.14, 27.78], [-8.69, 4.81, 26.64], [-5.35, -3.12, 25.43], [-4.23, -0.09, 24.54], [-8.65, 5.02, 22.88], [-4.99, -3.97, 22.16], [-5.05, -0.81, 21.45]], "relaxed_positions_A": [[-12.71, -1.64, 7.18], [-8.68, -4.04, 7.81], [-4.3, 0.62, 7.96], [-9.78, -1.07, 8.32], [-6.88, 0.63, 8.17], [-11.1, -3.34, 8.05], [-5.16, 3.1, 8.59], [-6.49, 5.41, 8.66], [-2.2, 1.71, 9.13], [-12.42, -1.55, 9.8], [-8.18, -5.13, 10.21], [-9.56, -2.88, 10.41], [-7.73, -0.25, 10.52], [-3.57, 3.43, 10.58], [-4.97, 1.2, 10.74], [-10.34, -0.39, 10.96], [-5.97, 4.25, 11.36], [-2.06, 1.88, 12.06], [-13.47, -0.89, 12.43], [-11.39, -2.49, 12.68], [-8.61, -1.02, 12.82], [-4.45, 2.69, 12.82], [-6.83, 1.57, 12.95], [-9.05, -3.6, 13.2], [-3.92, 0.23, 13.61], [-5.84, 4.38, 14.29], [-1.58, 0.8, 14.69], [-2.93, 3.05, 14.93], [-9.49, -1.79, 15.11], [-5.32, 1.92, 15.06], [-14.16, -0.32, 15.21], [-12.09, -1.92, 15.49], [-8.56, -4.67, 15.85], [-3.79, 0.37, 16.52], [-6.87, 5.0, 16.93], [-4.76, 3.41, 17.17], [-10.38, -2.55, 17.45], [-6.19, 1.17, 17.29], [-1.08, 0.03, 17.41], [-2.42, 2.31, 17.69], [-13.13, -1.25, 18.12], [-8.4, -4.5, 18.71], [-10.8, -0.69, 19.24], [-4.62, 1.59, 19.27], [-11.1, -3.55, 19.84], [-6.99, 0.44, 19.69], [-8.42, -1.81, 19.66], [-5.37, 4.06, 19.75], [-5.24, -1.64, 7.18], [-7.81, 3.38, 7.81], [-11.77, 0.62, 7.96], [-2.31, -1.07, 8.32], [-7.75, -6.79, 8.17], [-10.23, 4.08, 8.05], [-6.02, -4.32, 8.59], [-7.35, -2.01, 8.66], [-9.67, 1.71, 9.13], [-4.95, -1.55, 9.8], [-7.31, 2.29, 10.21], [-8.7, 4.54, 10.41], [-6.87, 7.17, 10.52], [-11.04, 3.43, 10.58], [-12.44, 1.2, 10.74], [-2.87, -0.39, 10.96], [-6.83, -3.17, 11.36], [-9.53, 1.88, 12.06], [-6.0, -0.89, 12.43], [-3.92, -2.49, 12.68], [-1.14, -1.02, 12.82], [-5.31, -4.73, 12.82], [-7.69, -5.85, 12.95], [-8.18, 3.82, 13.2], [-11.39, 0.23, 13.61], [-6.7, -3.04, 14.29], [-9.05, 0.8, 14.69], [-10.41, 3.03, 14.94], [-2.02, -1.8, 15.09], [-12.78, 1.92, 15.08], [-6.7, -0.33, 15.21], [-4.62, -1.92, 15.47], [-7.7, 2.74, 15.84], [-11.27, 0.37, 16.58], [-7.73, -2.4, 16.95], [-5.61, -4.02, 17.2], [-9.51, 4.79, 17.37], [-7.05, -6.25, 17.33], [-8.54, 0.03, 17.52], [-9.91, 2.24, 17.86], [-5.65, -1.25, 18.09], [-7.49, 2.88, 18.72], [-3.25, -0.7, 19.0], [-12.19, 1.62, 19.42], [-10.24, 4.04, 19.75], [-7.96, -6.97, 19.62], [-7.57, 5.53, 19.59], [-6.24, -3.23, 19.77], [-7.32, -0.86, 33.34], [-10.54, -1.44, 32.42], [-9.58, 1.67, 31.55], [-7.38, -0.8, 30.2], [-10.57, -1.41, 29.07], [-9.6, 1.7, 27.98], [-7.4, -0.77, 26.84], [-10.62, -1.29, 25.64], [-9.77, 1.87, 24.53], [-7.39, -0.5, 23.44], [-10.04, -1.95, 22.26], [-9.48, 1.22, 21.13], [-3.15, 2.85, 33.34], [-6.37, 2.27, 32.42], [-5.41, 5.38, 31.55], [-3.21, 2.91, 30.2], [-6.41, 2.3, 29.07], [-5.44, 5.41, 27.98], [-3.23, 2.94, 26.84], [-6.5, 2.3, 25.44], [-5.46, 5.32, 24.72], [-3.44, 2.82, 23.14], [-6.44, 2.53, 21.69], [-13.1, -1.12, 21.59], [-12.7, 1.0, 33.34], [-0.98, 0.41, 32.42], [-8.36, -3.89, 31.55], [-12.76, 1.06, 30.2], [-1.02, 0.45, 29.07], [-8.38, -3.86, 27.98], [-12.79, 1.08, 26.84], [-0.99, 0.49, 25.51], [-8.55, -3.65, 24.75], [-13.14, 1.08, 23.73], [-2.02, 0.96, 20.62], [-8.05, -4.6, 21.75], [-8.54, 4.71, 33.34], [-5.15, -3.3, 32.42], [-4.19, -0.18, 31.55], [-8.6, 4.77, 30.2], [-5.19, -3.26, 29.07], [-4.22, -0.15, 27.98], [-8.62, 4.79, 26.84], [-5.24, -3.21, 25.65], [-4.19, -0.17, 24.72], [-8.47, 5.02, 22.96], [-4.95, -3.89, 22.31], [-4.93, -0.77, 21.46]], "largest_force_eV_per_A": 0.062}, "notes_on_the_results": {"warnings": ["The joined cell has rearranged, moving an atom of Mg in LaMg by 2.0 Å, and another search could end elsewhere."]}, "run_times": ["structure search with the learned potential PET-MAD and D3 (144 atoms): 415 s on 16 vCPUs (AMD EPYC).", "r²SCAN+rVV10 relaxation of a slab in our DFT code, 7 runs (48 to 144 atoms): 72 to 825 s each on 16 vCPUs (AMD EPYC, Intel Xeon).", "r²SCAN+rVV10 single point of a slab in our DFT code, 3 runs (144 atoms): 201 to 326 s each on 60 vCPUs (AMD EPYC, Intel Xeon).", "r²SCAN+rVV10 single point of a slab in our DFT code, 4 runs (48 to 96 atoms): 52 to 282 s each on 16 vCPUs (AMD EPYC, Intel Xeon)."]}